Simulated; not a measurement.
{"formula": "TlInSe2", "space_group": "I4/mcm", "property": "refractive index and optical absorption", "method": {"name": "r²SCAN+rVV10 by independent particles, moved to HSE06's gap, without excitons, local fields, phonons or spin–orbit coupling", "program": "dft", "known_error": "In our tests on 54 crystals with direct gaps over 1.2 eV, it missed the refractive index measured below the gap by 3% on average, while Abbe numbers were about a quarter too high, and absorption near the edge was often only half the measured."}, "notes": ["If p, d or f levels of Tl form a band edge, spin–orbit coupling mixes them, which can brighten a weak or forbidden transition, though not one that parity forbids, and can shrink the spread between polarisations.", "The onsets share the error of HSE06's gap. In our tests on 56 compounds of Tl, Pb or Bi, HSE06 without spin–orbit coupling missed the measured gap by 0.5 eV on average, and was usually too wide.", "Coordinates of k are in the reciprocal axes of the conventional cell.", "The remaining notes are on the crystal's structure and ground state.", "Without spin–orbit coupling, a narrow gap in r²SCAN+rVV10 of a compound of Sb, Te, Hg or Tl can be too wide as well as too narrow.", "With spin–orbit coupling a gap in r²SCAN+rVV10 is usually too narrow, so it needn't be nearer the real one than the gap without."], "caution": "Some of these results are doubtful; see the notes after them.", "values": {"refractive_index_at_long_wavelengths": 2.93, "electronic_permittivity": 8.58, "refractive_index_at_589_nm": 3.39, "refractive_index_at_589_nm_by_polarisation": {"across c": 3.39, "along c": 3.38}, "birefringence_at_long_wavelengths": 0.115, "birefringence_at_589_nm": 0.005, "abbe_number": null, "onset_of_direct_absorption_at_1_per_μm_eV": 2.26, "onset_above_band_gap_eV": 1.16, "onset_of_direct_absorption_at_10_per_μm_eV": 2.68, "direct_absorption_at_589_nm_per_μm": 0.42, "efficiency_of_an_ideal_solar_cell_0.5_μm_thick_by_direct_absorption_percent": 9.2}, "measured": ["Measured: refractive index 3.26 (at 1150 nm, along c, Sellmeier fit to earlier ellipsometry data).", "Measured: refractive index 2.99 (at 1150 nm, in the basal plane, Sellmeier fit to earlier ellipsometry data)."], "structure": {"cell": {"a": 8.06, "c": 6.858}, "sites": [["Tl", "4a", 0, 0, 0.25], ["In", "4b", 0, 0.5, 0.25], ["Se", "8h", 0.1736, 0.6736, 0]], "relaxed_in": "r²SCAN+rVV10", "starting_structure": "a measured one from the Crystallography Open Database"}, "ground_state": {"method": "r²SCAN+rVV10", "program": "dft", "energy_above_hull_meV_per_atom": 0, "magnetic_order": "none"}, "notes_on_the_results": {"notes": ["Every transition is moved up by 0.18 eV, which makes the least direct gap 1.10 eV, as in HSE06. That is also its band gap.", "The transition across r²SCAN+rVV10's least direct gap, at the zone-boundary point k = (1, 0, 0), is forbidden or nearly so: its Kane energy 2|p|²/m is under 0.01 eV. The first transition at that point whose mean Kane energy is 1 eV or more lies 1.64 eV higher.", "Direct absorption that is under 1 per μm, but can still matter in a thick piece, begins at the least direct gap of 1.10 eV.", "Some polarisation reaches 1 per μm at 2.22 eV, and at 2.64 eV all of them do, a spread of 0.42 eV. By axis, it is first reached at 2.22 eV across c and 2.64 eV along c.", "Up to 8 eV, the mean ε₂, smoothed, has peaks of 14 at 4.3 eV and 13 at 5.3 eV.", "Light of 589 nm lies above the direct gap, so the index there is the real part of a complex one, which we haven't tested and which can change fast with the wavelength. The mean index rises by 0.5231 from 656 to 486 nm, for an Abbe number of 4.6, which doesn't count, since the crystal absorbs at or near those wavelengths.", "Sunlight (AM1.5G) offers 44.3 mA/cm² above the band gap of 1.10 eV, of which a film 500 nm thick on a mirror, with no reflection at its front, absorbs 12.9. With only the radiative loss of a perfect absorber with that gap, a film's efficiency would be 9.2%.", "Spin–orbit coupling, which is left out, narrows the least direct gap by 0.21 eV, and may move the onsets by as much. The absorption at 589 nm could then be much stronger."]}, "run_times": {"this_property": ["HSE06 single point with band energies (8 atoms, 4×4×4 k-mesh, bands at 2 k-points): 23 s on 16 vCPUs (AMD EPYC).", "r²SCAN+rVV10 single point with independent-particle optics, 2 runs (8 atoms, 144 k-points): 18 s (1 k-point for the optics, 13 empty bands) and 3.5 min (41 empty bands) on 4 vCPUs (AMD EPYC).", "Together these used 21 vCPU-minutes."]}}